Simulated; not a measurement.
{"formula": "RbCl", "space_group": "Fm-3m", "property": "orbital make-up of the electronic states", "method": {"name": "r²SCAN+rVV10, with Löwdin's projections of the states", "program": "our DFT code", "known_error": "In our tests on 61 crystals, our DFT code and VASP agreed within 0.05 eV on a centre and 1 point on a share nine times in ten, but another choice of orbitals often changes a share by 10 to 60% of itself, and typically moves a centre by 0.1 eV, or by 0.3 for an early metal's d and 0.7 for a metal's p."}, "notes": ["Our DFT code projects the states on free atoms' orbitals, made orthogonal by Löwdin's method, and our own script averages over energy, so counts and shares are approximate.", "A shell's centre is the mean energy of the middle 80% of its filled states, over all its element's atoms, and its marks are the means around their 10% and 90% points. Its count includes its share of the bonds, so a formally empty shell has one too.", "Energies are from the valence-band top, and states are counted down to −17 eV. A shell may have gaps between its marks, so its centre is a mean and needn't be a level. Weight in a distant band can pull a mark far out, and the centre too.", "The shares of the highest filled and the lowest empty state are means over any states that are degenerate with them. Those within 0.3 eV can differ, since a flatter band nearby can outweigh that state.", "These states are calculated without spin–orbit coupling, which would split Rb 4p.", "The remaining notes are on the crystal's structure and ground state.", "The gap of a halide in r²SCAN+rVV10 is typically 25 to 35% too narrow, by our tests."], "caution": "Some of these results are doubtful; see the notes after them.", "structure": {"cell": {"a": 6.547}, "sites": [["Rb", "4a", 0, 0, 0], ["Cl", "4b", 0.5, 0.5, 0.5]], "relaxed_in": "r²SCAN+rVV10", "starting_structure": "a measured one from the Crystallography Open Database"}, "values": {"filled_shells": {"Rb 4p": {"electrons_per_atom": 6.0, "centre_eV": -8.14, "lower_mark_eV": -8.3, "upper_mark_eV": -8.1}, "Cl 3p": {"electrons_per_atom": 5.8, "centre_eV": -0.32, "lower_mark_eV": -0.7, "upper_mark_eV": -0.1}}, "shares_within_0.3_eV_of_the_valence_band_top_percent": {"Cl 3p": 98, "the rest": 2}, "shares_within_0.3_eV_of_the_conduction_band_bottom_percent": {"Cl 3p": 2, "the rest": 98}, "shares_of_the_highest_filled_state_percent": {"Cl 3p": 99, "the rest": 1}, "shares_of_the_lowest_empty_state_percent": {"the rest": 100}}, "ground_state": {"method": "r²SCAN+rVV10", "program": "our DFT code", "energy_above_hull_meV_per_atom": 0, "magnetic_order": "none"}, "notes_on_the_results": {"notes": ["The highest energy at which Rb 4p holds most of the states is −8.06 eV, and the next band begins 7.15 eV above that.", "The rest of the states lies in shells that aren't named, such as most elements' outer s, or in no orbital, as between the atoms. At the conduction-band bottom it is so large that the named shells are a poor description. Most metals' empty p shells aren't projected on, so their neighbours' counts and shares take in part of that weight."]}, "run_times": {"this_property": ["Our DFT code, r²SCAN+rVV10 single point with density of states (2 atoms, 7×7×7 k-mesh, 15×15×15 k-mesh for the density of states): 4 s on 4 vCPUs (AMD EPYC)."]}}